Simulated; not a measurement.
{"material": "amorphous SiO₂/largely crystalline HfO₂ with an oxide layer of 75% Sc and 25% P", "family": "dipole layers between amorphous silica and largely crystalline hafnia", "design": {"dopant": "P", "codopant": "Sc", "share": 75}, "added_cations_1e14_per_cm2": {"P": 1.81, "Sc": 5.44}, "method": "Learned potentials made this structure. NEP89 quenched the two films, and PET-MAD relaxed them, and then, with every mass set to 25 u, melted the middle of the stack at 5000 K, held it at 3200 K for 4.5 ps, cooled it to 1400 K in 9 ps and then to 100 K, and relaxed it. r²SCAN at 500 eV (PAW, Γ point, dipole correction) then relaxed it for up to 12 steps, towards 0.12 eV/Å. Atoms tagged 0 stayed where the potentials put them, and those tagged 2 moved as one body. The undoped stacks' and crystalline oxides' values were calculated beforehand in the DFT code, with the same PAW files. A threshold shift is the vacuum step of a blank, which is the same stack with a layer of HfO₂, less this stack's. In trials with P alone, no chain of bonds joined the silica to the hafnia in 3 of 16 cells. The shift of such a cell is that of two separate faces with the oxide between them, and not of a bonded gate stack.", "check_against_measurements": "This method missed its check: for six elements, differences between mean shifts were 0.32 V off, where 0.25 was allowed and predicting no change gives 0.44. That supports a large change's direction, and not its size. The other quantities are unchecked. No measured shift was compared for P. Measured with Sc alone, in other stacks: −0.05 V for a whole film of its oxide, with fixed charge taken out (Adachi et al., ECS Transactions 11(4), 157, 2007).", "limits": "There is no silicon channel, gate metal or fixed charge, and the layer was put at the interface by hand. The potentials have no explicit long-range electrostatics. PET-MAD's energies favour large dipoles more than r²SCAN's do, so it probably exaggerates differences between layers. The slab's free faces can set its gap. The melt's height is fixed by an assumed volume for each oxide, which the added thickness mostly repeats.", "note": "This is one small glass. Its step scatters from glass to glass by 0.6 to 1.2 V, depending on the layer, so only the mean of many is a prediction. A state's shares are as the DFT code divides it among the atoms, and another division would give other shares.", "zero_of_the_shifts": "The blank only adds HfO₂ to HfO₂, which should shift nothing, yet its vacuum step lies 0.26 ± 0.05 V from that of the stack with no layer, for an unknown cause. So the zero of these shifts is unsure by about that much, and those from the blank were mostly more negative than the measured ones. This layer's mean shift is negative from the blank and positive from the stack with no layer, so the calculation doesn't show which way it moves a threshold.", "threshold_shift_of_all_cells_V": {"mean": -0.219, "standard_error": 0.077, "cells": 128, "mean_from_the_stack_with_no_layer": 0.046}, "r2SCAN": {"vacuum_step_hafnia_less_silica_eV": -0.86, "slab_gap_eV": 4.122, "highest_filled_state_shares": {"O": 0.95, "Si": 0.0, "Hf": 0.0, "P": 0.04, "Sc": 0.01}, "lowest_empty_state_shares": {"O": 0.48, "Si": 0.3, "Hf": 0.03, "P": 0.0, "Sc": 0.19}, "threshold_shift_V": -1.068, "largest_force_left_eV_per_angstrom": 0.061, "dopants": {"P": {"effective_coordination_number": 3.84, "oxygen_bond_angstrom": 1.534, "share_of_its_oxygens_on_Si": 0.12, "share_of_its_oxygens_on_Hf": 0.25}, "Sc": {"effective_coordination_number": 4.69, "oxygen_bond_angstrom": 2.056, "share_of_its_oxygens_on_Si": 0.43, "share_of_its_oxygens_on_Hf": 0.38}}, "Si_O_Si_bridges": 41, "oxygens_on_one_Si": 13, "O_O_bonds": 0}, "structure_from_the_learned_potentials": {"cell_angstrom": [10.5, 10.5, 29.0], "elements": "O O O O Si O O Si Si Si O O Si O O O O Si Si O O O O O Si Si O Si O O O O O Si Si Si O Si Si Si Si O O O O O O Si O O O O O O O O O O Si Si Si O O Si O O Si O O O Si O O O O O Hf O O Hf O O O O Hf O O O O O O O Hf O Hf O Hf O O Hf O O Hf Hf Hf Hf O Hf Hf O O Hf O O Hf O O O O O O Hf Hf O Hf O O O O O Hf Hf Hf O O Hf O Hf O O Hf O O O P O O O O O Sc O O Sc O O O O O O O Sc Sc Sc Sc P", "tags": "1011010000011000100100010110010101111111100011011001010111101110100100012111122221221221111122111222111211122112121221212111211212122222122112221111111111111111111111", "positions_angstrom": [[2.519, 6.777, 10.104], [8.428, 9.501, 7.336], [1.293, 2.55, 9.492], [10.024, 7.132, 12.762], [6.46, 1.243, 5.86], [5.206, 7.393, 10.641], [7.334, 5.438, 5.577], [0.918, 10.482, 6.374], [5.293, 10.36, 8.105], [8.407, 6.592, 6.035], [3.147, 2.494, 5.943], [7.87, 6.834, 11.268], [6.676, 7.979, 10.92], [2.041, 4.934, 5.913], [6.105, 4.55, 7.827], [6.341, 0.931, 7.452], [5.312, 0.111, 9.682], [0.314, 2.493, 8.187], [7.405, 8.448, 8.032], [1.98, 9.807, 10.069], [0.814, 1.424, 7.097], [8.409, 8.034, 5.205], [5.873, 8.886, 7.643], [4.559, 5.086, 10.089], [0.693, 5.272, 6.781], [5.314, 10.171, 12.568], [5.629, 1.178, 11.972], [3.574, 0.929, 5.988], [9.287, 2.164, 8.58], [5.367, 2.743, 9.647], [3.861, 0.274, 7.464], [3.846, 9.813, 11.992], [2.281, 0.068, 5.476], [0.642, 9.525, 9.21], [1.246, 6.491, 16.441], [9.457, 6.728, 11.374], [6.977, 6.512, 14.849], [1.026, 6.627, 9.543], [9.14, 1.378, 10.002], [8.471, 2.679, 16.401], [2.29, 10.154, 11.664], [7.872, 6.982, 7.527], [10.147, 10.115, 5.426], [5.003, 0.852, 5.19], [6.484, 9.095, 12.062], [0.15, 8.019, 9.694], [0.218, 3.897, 7.446], [5.973, 1.435, 10.4], [1.941, 1.239, 11.76], [9.927, 5.966, 6.01], [1.153, 6.205, 8.009], [3.528, 6.127, 12.373], [7.592, 0.254, 5.2], [1.451, 9.234, 12.689], [3.555, 4.084, 7.954], [8.373, 2.539, 18.077], [2.17, 3.437, 14.906], [7.578, 1.302, 10.302], [1.064, 2.48, 11.152], [6.264, 4.364, 6.195], [3.936, 6.36, 10.861], [9.915, 10.456, 9.702], [10.367, 5.784, 10.434], [4.898, 4.13, 8.867], [9.949, 2.15, 11.173], [6.743, 2.852, 5.745], [3.355, 4.049, 6.328], [1.48, 3.812, 11.943], [0.94, 9.397, 7.578], [4.732, 4.597, 5.64], [8.635, 9.6, 5.727], [7.434, 8.591, 9.627], [4.54, 9.554, 21.995], [8.461, 0.996, 20.18], [2.277, 7.568, 17.036], [7.725, 10.234, 15.324], [9.903, 4.25, 18.508], [7.309, 0.808, 23.754], [2.011, 9.552, 21.788], [0.769, 2.555, 23.377], [7.309, 7.81, 23.766], [8.452, 4.219, 20.065], [7.309, 4.303, 23.761], [4.866, 4.308, 23.803], [4.403, 0.86, 18.5], [4.866, 7.802, 23.806], [4.544, 2.557, 21.99], [4.892, 7.517, 16.126], [3.177, 0.823, 20.192], [5.958, 4.384, 19.92], [7.108, 2.559, 15.627], [0.325, 9.672, 18.074], [6.014, 2.555, 23.383], [9.788, 9.554, 21.997], [4.487, 4.138, 18.514], [5.496, 10.18, 17.151], [7.045, 2.549, 19.714], [4.867, 0.807, 23.806], [7.26, 6.063, 21.805], [6.013, 9.554, 23.386], [10.227, 7.152, 16.346], [3.196, 4.216, 20.144], [9.767, 0.828, 18.566], [0.764, 6.055, 23.379], [1.814, 2.514, 19.737], [1.721, 9.456, 19.66], [3.083, 7.868, 20.112], [3.426, 7.805, 22.274], [6.008, 6.056, 23.386], [0.666, 0.745, 20.022], [8.322, 9.831, 18.324], [8.673, 7.806, 22.288], [0.596, 7.608, 19.503], [7.259, 9.556, 21.801], [7.109, 6.036, 19.462], [4.543, 6.057, 21.986], [10.121, 4.309, 23.808], [5.699, 2.48, 18.168], [2.062, 7.808, 23.752], [3.149, 9.726, 18.238], [9.789, 6.058, 21.993], [1.985, 6.071, 19.624], [6.975, 9.462, 19.718], [3.183, 2.488, 18.256], [3.429, 4.306, 22.271], [5.885, 0.663, 19.886], [1.094, 5.367, 17.651], [2.016, 2.557, 21.788], [5.862, 7.837, 19.193], [2.062, 4.302, 23.746], [4.097, 7.955, 17.91], [3.431, 0.805, 22.272], [8.677, 4.307, 22.286], [10.122, 0.806, 23.806], [9.792, 2.559, 21.994], [0.768, 9.552, 23.378], [8.324, 7.833, 20.07], [8.679, 0.806, 22.283], [2.062, 0.803, 23.742], [6.392, 5.401, 17.489], [9.488, 8.114, 18.171], [2.013, 6.061, 21.793], [10.12, 7.803, 23.81], [7.264, 2.561, 21.799], [3.632, 3.383, 15.274], [3.98, 4.287, 16.512], [9.134, 1.099, 13.696], [1.559, 6.299, 14.824], [4.193, 1.988, 15.466], [10.124, 9.632, 15.036], [6.577, 8.489, 15.522], [9.434, 1.297, 16.215], [9.214, 4.122, 16.352], [0.621, 8.193, 14.055], [7.828, 7.871, 16.903], [4.348, 4.284, 14.202], [0.412, 2.506, 18.227], [0.721, 4.396, 19.981], [8.858, 6.033, 18.336], [3.756, 6.042, 18.507], [5.418, 10.062, 14.172], [5.373, 5.653, 15.645], [5.922, 0.941, 15.584], [8.293, 6.041, 16.273], [2.354, 4.868, 13.365], [9.129, 0.294, 14.918]]}, "structure_after_r2SCAN": {"cell_angstrom": [10.5, 10.5, 29.0], "elements": "O O O O Si O O Si Si Si O O Si O O O O Si Si O O O O O Si Si O Si O O O O O Si Si Si O Si Si Si Si O O O O O O Si O O O O O O O O O O Si Si Si O O Si O O Si O O O Si O O O O O Hf O O Hf O O O O Hf O O O O O O O Hf O Hf O Hf O O Hf O O Hf Hf Hf Hf O Hf Hf O O Hf O O Hf O O O O O O Hf Hf O Hf O O O O O Hf Hf Hf O O Hf O Hf O O Hf O O O P O O O O O Sc O O Sc O O O O O O O Sc Sc Sc Sc P", "tags": "1011010000011000100100010110010101111111100011011001010111101110100100012111122221221221111122111222111211122112121221212111211212122222122112221111111111111111111111", "positions_angstrom": [[2.499, 6.789, 10.112], [8.428, 9.501, 7.336], [1.353, 2.511, 9.426], [9.946, 7.159, 12.693], [6.46, 1.243, 5.86], [5.197, 7.452, 10.47], [7.334, 5.438, 5.577], [0.918, 10.482, 6.374], [5.293, 10.36, 8.105], [8.407, 6.592, 6.035], [3.147, 2.494, 5.943], [7.815, 6.802, 11.189], [6.663, 7.979, 10.86], [2.041, 4.934, 5.913], [6.105, 4.55, 7.827], [6.341, 0.931, 7.452], [5.34, 0.121, 9.677], [0.314, 2.493, 8.187], [7.405, 8.448, 8.032], [1.975, 9.828, 10.0], [0.814, 1.424, 7.097], [8.409, 8.034, 5.205], [5.873, 8.886, 7.643], [4.556, 5.106, 10.07], [0.693, 5.272, 6.781], [5.265, 10.152, 12.492], [5.619, 1.166, 11.958], [3.574, 0.929, 5.988], [9.287, 2.164, 8.58], [5.368, 2.754, 9.652], [3.861, 0.274, 7.464], [3.824, 9.791, 11.884], [2.281, 0.068, 5.476], [0.615, 9.529, 9.196], [1.324, 6.492, 16.118], [9.406, 6.726, 11.307], [7.007, 6.524, 14.415], [1.011, 6.628, 9.539], [9.151, 1.395, 10.011], [8.518, 2.749, 15.985], [2.275, 10.171, 11.584], [7.872, 6.982, 7.527], [10.147, 10.115, 5.426], [5.003, 0.852, 5.19], [6.442, 9.045, 12.055], [0.131, 8.021, 9.681], [0.218, 3.897, 7.446], [5.987, 1.451, 10.394], [1.97, 1.262, 11.714], [9.927, 5.966, 6.01], [1.153, 6.205, 8.009], [3.669, 6.226, 12.338], [7.592, 0.254, 5.2], [1.422, 9.245, 12.573], [3.555, 4.084, 7.954], [8.395, 2.592, 17.651], [2.234, 3.378, 14.619], [7.591, 1.336, 10.331], [1.114, 2.493, 11.068], [6.264, 4.364, 6.195], [3.96, 6.417, 10.796], [9.903, 10.462, 9.712], [10.343, 5.776, 10.398], [4.898, 4.13, 8.867], [9.999, 2.22, 11.114], [6.743, 2.852, 5.745], [3.355, 4.049, 6.328], [1.564, 3.87, 11.738], [0.94, 9.397, 7.578], [4.732, 4.597, 5.64], [8.635, 9.6, 5.727], [7.466, 8.64, 9.621], [4.555, 9.61, 21.572], [8.475, 1.036, 19.748], [2.318, 7.611, 16.692], [7.723, 10.295, 14.953], [9.93, 4.306, 18.125], [7.324, 0.864, 23.332], [2.026, 9.609, 21.366], [0.784, 2.611, 22.954], [7.323, 7.867, 23.344], [8.478, 4.265, 19.648], [7.323, 4.36, 23.338], [4.88, 4.365, 23.38], [4.41, 0.91, 18.148], [4.88, 7.859, 23.383], [4.559, 2.613, 21.567], [4.946, 7.523, 15.738], [3.181, 0.874, 19.784], [5.996, 4.439, 19.489], [7.155, 2.611, 15.211], [0.363, 9.724, 17.672], [6.028, 2.611, 22.961], [9.802, 9.61, 21.575], [4.51, 4.187, 18.123], [5.602, 10.143, 16.959], [7.072, 2.596, 19.295], [4.882, 0.863, 23.383], [7.275, 6.12, 21.383], [6.027, 9.61, 22.964], [10.318, 7.163, 15.958], [3.215, 4.275, 19.734], [9.8, 0.879, 18.156], [0.778, 6.111, 22.957], [1.82, 2.577, 19.327], [1.739, 9.499, 19.24], [3.118, 7.924, 19.688], [3.44, 7.861, 21.852], [6.023, 6.112, 22.964], [0.686, 0.797, 19.61], [8.36, 9.89, 17.882], [8.688, 7.863, 21.865], [0.629, 7.65, 19.085], [7.273, 9.612, 21.379], [7.149, 6.095, 19.037], [4.557, 6.113, 21.564], [10.136, 4.365, 23.385], [5.73, 2.506, 17.747], [2.077, 7.864, 23.33], [3.176, 9.784, 17.833], [9.804, 6.115, 21.571], [2.03, 6.126, 19.218], [6.994, 9.541, 19.256], [3.205, 2.549, 17.871], [3.443, 4.362, 21.849], [5.898, 0.738, 19.53], [1.161, 5.374, 17.298], [2.03, 2.614, 21.366], [5.911, 7.861, 18.782], [2.077, 4.358, 23.323], [4.165, 8.023, 17.516], [3.445, 0.861, 21.849], [8.691, 4.363, 21.864], [10.137, 0.863, 23.383], [9.806, 2.615, 21.571], [0.782, 9.609, 22.956], [8.347, 7.91, 19.629], [8.694, 0.862, 21.861], [2.077, 0.859, 23.32], [6.479, 5.447, 17.029], [9.521, 8.174, 17.747], [2.027, 6.118, 21.37], [10.134, 7.859, 23.388], [7.279, 2.617, 21.377], [3.699, 3.32, 14.963], [4.034, 4.323, 16.128], [9.235, 0.943, 13.271], [1.662, 6.266, 14.531], [4.237, 1.94, 15.267], [10.101, 9.62, 14.866], [6.608, 8.478, 15.063], [9.464, 1.363, 15.79], [9.28, 4.175, 15.939], [0.627, 8.18, 13.937], [7.899, 7.911, 16.441], [4.425, 4.129, 13.836], [0.427, 2.564, 17.827], [0.738, 4.448, 19.596], [8.902, 6.089, 17.921], [3.822, 6.092, 18.109], [5.326, 10.049, 14.091], [5.412, 5.663, 15.214], [6.008, 0.959, 15.398], [8.317, 6.065, 15.86], [2.444, 4.87, 13.159], [9.157, 0.284, 14.572]]}, "run_times": ["melt and quench of 2 cells with the learned potential PET-MAD, 64 runs (166 atoms): 2,189 to 5,757 s each on 4 vCPUs (AMD EPYC, Intel Xeon).", "r²SCAN relaxation, 128 runs (166 atoms): 149 to 872 s each on 16 vCPUs (AMD EPYC, Intel Xeon).", "HSE06 single point, 4 runs (166 atoms): 520 to 951 s each on 16 vCPUs (AMD EPYC, Intel Xeon)."]}